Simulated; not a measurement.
{"formula": "SrZnPH", "space_group": "P4/nmm", "property": "band gap", "method": {"name": "HSE06, without phonons or spin–orbit coupling, but for the values that name the coupling", "program": "dft", "known_error": "In our tests on 150 semiconductors to which it gave 1 to 4 eV, HSE06 missed the measured gap by 0.3 eV on average, and was up to about 1 eV too narrow in ionic ones."}, "caution": "The crystal's structure or ground state is in some doubt; see the notes after the results.", "values": {"band_gap_eV": 1.61, "gap_type": "direct", "valence_top_at": "Z", "conduction_bottom_at": "Z", "least_direct_gap_eV": 1.61, "band_gap_with_spin_orbit_eV": 1.6}, "structure": {"origin_choice": 2, "cell": {"a": 4.009, "c": 8.894}, "sites": [["Sr", "2c", 0.25, 0.25, 0.3408], ["Zn", "2a", 0.75, 0.25, 0], ["P", "2c", 0.25, 0.25, 0.8367], ["H", "2b", 0.75, 0.25, 0.5]], "relaxed_in": "r²SCAN", "starting_structure": "a calculated one, made by putting other elements into a structure from the Materials Project or the Crystallography Open Database and relaxing it with the learned potential PET-OMat"}, "ground_state": {"method": "r²SCAN", "program": "dft", "energy_above_hull_meV_per_atom": 48, "band_gap_eV": 1.11, "magnetic_order": "none"}, "notes_on_the_results": {"notes": ["The gap with spin–orbit coupling is HSE06's, less the 0.01 eV that the coupling takes from the gap in r²SCAN on this structure.", "The remaining notes are on the crystal's structure and ground state.", "The crystal lies 48 meV per atom above another structure of this formula, one from Alexandria in space group P6_3mc."]}, "run_times": {"this_property": ["HSE06 single point with band energies (8 atoms, 147 k-points, bands at 1 k-point): 13 s on 16 vCPUs (Intel Xeon).", "r²SCAN+SOC single point with band energies (8 atoms, 64 k-points, with a search for the band edges over many further k-points): 8 s on 16 vCPUs (Intel Xeon).", "Together these used 5.6 vCPU-minutes.", "Of these, the runs added for a study of the band edges with spin–orbit coupling (methods run: r²SCAN+SOC) used 2.1 vCPU-minutes.", "A calculation may also rest on runs that weren't added for it."]}}